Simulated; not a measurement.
{"formula": "KAgHF6", "space_group": "P1", "property": "band gap", "method": {"name": "HSE06, without phonons or spin–orbit coupling", "program": "dft", "known_error": "We have no test on such magnets, and in our tests on 44 magnetic insulators of 3d metals HSE06 missed the measured gap by 0.7 eV on average."}, "notes": ["Whether the gap is direct is judged in the zone of the magnetic cell, which is twice as large as the crystal's primitive cell and folds its bands.", "The remaining notes are on the crystal's structure and ground state.", "r²SCAN can choose the wrong magnetic order, or give one to a crystal that really has none."], "structure": {"cell": {"a": 4.962, "b": 5.368, "c": 5.527, "alpha": 82.79, "beta": 63.32, "gamma": 84.79}, "sites": [["K", "1a", 0, 0, 0], ["Ag", "1a", 0.4349, 0.4501, 0.3784], ["H", "1a", 0.4496, 0.4703, 0.864], ["F", "1a", 0.0235, 0.3766, 0.6048], ["F", "1a", 0.3338, 0.7755, 0.2491], ["F", "1a", 0.4376, 0.6123, 0.7216], ["F", "1a", 0.446, 0.2939, 0.0427], ["F", "1a", 0.543, 0.1281, 0.5102], ["F", "1a", 0.8521, 0.515, 0.154]], "relaxed_in": "r²SCAN", "starting_structure": "a calculated one from the Alexandria database"}, "values": {"band_gap_eV": 2.53, "gap_type": "indirect", "least_direct_gap_eV": 2.58, "sizes_of_the_largest_moments_within_atomic_spheres_μB": {"Ag": 0.42, "F": 0.19}}, "ground_state": {"method": "r²SCAN", "program": "dft", "energy_above_hull_meV_per_atom": 46, "band_gap_eV": 1.09, "magnetic_order": "antiferromagnetic"}, "run_times": {"this_property": ["HSE06 single point with band energies (18 atoms, 36 k-points, bands at 6 k-points, spin-polarised): 70 s on 16 vCPUs (Intel Xeon)."]}}